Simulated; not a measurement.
{"property": "how strain changes a hop's barrier", "host": "hexagonal La2O3", "formula": "La2O3", "defect": "an interstitial N", "symbol": "N_i", "method": "Plane-wave PAW DFT, in a supercell of 120 sites with one k-point away from Γ, Gaussian smearing of 0.01 eV and no symmetry, at 0 K and without vibrations, dispersion or spin–orbit coupling. The starts are the lowest form and the highest saddle of the lowest path for long-range travel that a search with elastic bands had found in r²SCAN, without strain and with an older build. r²SCAN relaxed the atoms to 0.005 eV/Å without strain, and to 0.01 at each strain of the series. The saddle, to twice those forces, came from a minimum-mode search that tested its curvature and order once but not its ends, and was mostly followed by relaxations across that mode and our own Newton steps along it. HSE06 and PBEsol each moved the atoms again, without strain. Each method has its own lattice and elastic constants, and its cutoff's middle is 570 eV in r²SCAN, 510 eV in HSE06 and 510 eV in PBEsol. Each relaxed cell was searched for lower electronic states. A strained one starts from the unstrained structure and magnetic order, so another form may come lower under strain. Dipoles come from the stress less the perfect supercell's, averaged over the defect's own symmetry. Charged formation energies have Kumagai and Oba's correction, with r²SCAN's static permittivity and its slope in the strain. Their dipoles take the band edge's own slope, in place of the program's estimated offset. A barrier is a plain difference of energies.", "known_error": "This kind missed its check against measurements. The main methods missed five measured migration volumes, all small, by 93% of their mean size on average. Only one was in a host with a gap, germanium, where r²SCAN has the right sign but over twice the size. No saddle's anisotropy was checked. A migration volume can depend on the supercell's size, mostly in oxides and Ge. In r²SCAN a larger supercell changed 13 of 77 migration volumes by over 10% and 0.5 Å³, with a median of 19% among those. Ten of them were among the 32 in oxides, and two among the five in Ge.", "definitions": "Strain and stress are positive in tension. The conventional cell's a lies along x and its b in the plane of x and y, and tensors are listed as xx, yy, zz, yz, xz and xy. The elastic dipole is minus the formation energy's slope in the strain, with the atoms' chemical potentials fixed. The relaxation volume is that energy's slope in the pressure, where 1 Å³ is 6.24 meV/GPa. It's the crystal's change of volume at a fixed number of sites. An atom's listed neighbours are only its nearest, and may leave out bonds that are over about a tenth longer. A charged defect's values depend on where its electrons go, and have the Fermi level tied to the valence band's top unless they name the conduction band. Where a strain splits either edge, dipoles and slopes take its mean. In this host two valleys of the valence band's top are nearly level, so its slope is a blend of theirs. The barrier is the saddle's energy over the lowest form's, which needn't lie beside it, and leaves out the defect's formation. The migration dipole is the saddle's less the mean over the lowest form's orientations, and a positive migration volume means that pressure raises the barrier. Under biaxial strain the crystal is a film on the named plane with a free face, and under uniaxial stress a bar along the named direction with free sides, both by linear elasticity. Slopes are for the printed orientation under each equivalent plane or direction. The series takes at each sign the one that lowers the energy most, as if the defect could turn, and does so for the form and the saddle separately, so it gives the easiest copy of this hop, which needn't be enough for long-range travel. The barrier's slopes hold only while a strain splits the lowest form's orientations by less than kT.", "notes": ["In its lowest form the added N has taken a site of O, and the atom between the sites is the O that it ousted.", "This charge needn't be the stable one at a given Fermi level.", "The series changes the barrier by more than the margin at which the search met another form. No such rival was strained, so at the larger strains this needn't be the barrier to travel.", "Without strain, one such path runs only within one plane, or any equivalent one, and the search found none as low that spreads further."], "host_crystal": {"space_group": "P-3m1", "a_b_c_Å": {"r²SCAN": [3.935, 3.935, 6.127], "HSE06": [3.919, 3.919, 6.139], "PBEsol": [3.906, 3.906, 6.041]}, "volume_per_atom_Å3": {"r²SCAN": 16.43, "HSE06": 16.33, "PBEsol": 15.97}, "bulk_modulus_GPa": {"r²SCAN": 116, "HSE06": 117, "PBEsol": 117}, "elastic_constants_in_r²SCAN_GPa": {"C11": 212, "C12": 127, "C13": 85, "C14": 31, "C24": -31, "C33": 134, "C44": 64, "C56": 31, "C66": 43}, "band_gap_eV": {"r²SCAN": 4.23, "HSE06": 5.28, "PBEsol": 3.77}, "gap_under_pressure_meV_per_GPa": {"r²SCAN": 1.8, "HSE06": 5.2, "PBEsol": 2.1}}, "lowest_form": {"charge": -3, "net_spin_μB": 0, "structure_in_r²SCAN": {"point_group_within_0.1_Å": "3m", "in_words": "One N has 6 La at 2.62 to 2.70 Å and 3 O at 3.14 to 3.15 Å, and lies on a site of O, which in the perfect crystal has 6 neighbours at a mean 2.73 Å. One O lies between the sites, with 6 La at 2.58 to 2.60 Å, 6 O at 2.65 to 2.66 Å and 1 O at 3.08 Å.", "nearest_atoms_Å": ["O 0.00 0.00 1.58", "N 0.00 0.00 -1.58", "La -1.83 -1.05 0.09", "La 0.00 -2.15 3.00", "La 1.83 -1.05 0.09", "La 1.86 1.08 3.01", "La -1.86 1.08 3.01", "La 0.00 2.13 0.09", "La 1.92 1.11 -2.98", "La -1.92 1.11 -2.98", "La 0.00 -2.24 -2.99", "O -2.12 -1.22 2.59", "O 2.12 -1.22 2.59", "O 0.00 2.45 2.58", "O 0.00 -2.46 0.59", "O 2.13 1.24 0.59", "O -2.13 1.24 0.59", "O 0.00 0.01 4.65", "O -2.00 -1.17 -3.70", "O 2.00 -1.17 -3.70"]}, "Bader_charges_and_volumes_in_r²SCAN": "N -1.82 e and 16.8 Å³; O -1.34 e and 11.3 Å³; the perfect host's La +2.09 e and 18.8 Å³; the perfect host's O -1.39 e and 14.8 Å³", "elastic_dipole_eV": {"r²SCAN": [17.7, 17.7, 6.8, 0.0, 0.0, 0.0], "HSE06": [16.9, 16.9, 9.5, 0.0, 0.0, 0.0], "PBEsol": [14.3, 14.3, 9.4, 0.0, 0.0, 0.0]}, "relaxation_volume_Å3": {"r²SCAN": 14.9, "HSE06": 16.9, "PBEsol": 15.2}, "relaxation_volume_with_the_Fermi_level_at_the_conduction_band_Å3": {"r²SCAN": 14.0, "HSE06": 14.4, "PBEsol": 14.2}}, "saddle": {"charge": -3, "net_spin_μB": 0, "structure_in_r²SCAN": {"point_group_within_0.1_Å": "1", "in_words": "One N has 2 La at 2.15 to 2.22 Å, 1 La at 2.43 Å, 1 O at 2.50 Å and 1 La at 2.99 Å, and lies 0.87 Å from a site of O, which in the perfect crystal has 4 neighbours at a mean 2.39 Å. One O lies between the sites, with 4 La at 2.16 to 2.50 Å and 1 N at 2.50 Å. The host's other largest moves are O by 1.20 Å, O by 0.59 Å, O by 0.47 Å and O by 0.46 Å.", "nearest_atoms_Å": ["O -0.45 -0.02 -1.16", "N 0.45 0.02 1.16", "La -0.12 0.00 3.24", "La -0.15 -0.08 -3.31", "La 1.66 1.06 -0.37", "La -2.07 1.11 -0.03", "La -0.12 -2.06 0.06", "O -2.62 -1.46 -1.76", "O -0.09 2.71 -1.69", "O 1.95 1.23 3.52", "O 4.16 2.45 4.65"]}, "Bader_charges_and_volumes_in_r²SCAN": "N -1.64 e and 17.2 Å³; O -1.32 e and 11.4 Å³", "elastic_dipole_eV": {"r²SCAN": [25.3, 25.3, 25.5, 1.1, 0.4, 3.9], "HSE06": [25.1, 24.9, 28.3, 1.3, 0.8, 4.2], "PBEsol": [21.4, 21.7, 28.4, 1.0, 0.0, 3.7]}, "relaxation_volume_Å3": {"r²SCAN": 35.2, "HSE06": 36.9, "PBEsol": 35.6}, "relaxation_volume_with_the_Fermi_level_at_the_conduction_band_Å3": {"r²SCAN": 34.3, "HSE06": 34.4, "PBEsol": 34.6}}, "hop": {"largest_moves_between_its_ends": "N by (-1.2, 2.1, 0.0) Å", "barrier_eV": {"r²SCAN": 1.21, "HSE06": 1.09, "PBEsol": 1.29}, "migration_dipole_eV": {"r²SCAN": [7.7, 7.7, 18.7, 1.1, 0.4, 3.9], "HSE06": [8.1, 8.0, 18.8, 1.3, 0.8, 4.2], "PBEsol": [7.1, 7.4, 19.1, 1.0, 0.0, 3.7]}, "migration_volume_Å3": {"r²SCAN": 20.3, "HSE06": 20.0, "PBEsol": 20.5}, "slopes_of_the_barrier": {"meV_per_%_of_biaxial_strain": {"(0 0 1)": {"r²SCAN": 85, "HSE06": 65, "PBEsol": 102}}, "meV_per_%_of_strain_under_uniaxial_stress": {"[1 0 0]": {"r²SCAN": 26, "HSE06": 22, "PBEsol": 31}, "[1 1 0]": {"r²SCAN": -40, "HSE06": -48, "PBEsol": -36}, "[0 1 0]": {"r²SCAN": 64, "HSE06": 59, "PBEsol": 66}}}, "classical_rates_with_an_assumed_prefactor_of_1e13_per_s": {"at_400_°C": {"log10_of_hops_per_s": {"r²SCAN": 4.0, "HSE06": 4.9, "PBEsol": 3.4}, "factor_at_1_GPa_of_pressure": {"r²SCAN": 0.11, "HSE06": 0.12, "PBEsol": 0.11}, "range_of_the_methods_in_decades": 1.5}}}, "agreement_of_the_methods": "Each of the defect's volumes and slopes has 3 methods. Of the 9 that aren't close to zero, they agree on every sign, and their range is a median 11% of the largest size.", "series_in_r²SCAN": {"hydrostatic_pressure": {"volume_change_%": [-1.5, 0.0, 1.5], "pressure_GPa": [1.79, 0.0, -1.68], "lowest_form": {"mean_distance_from_N_to_its_6_nearest_La_Å": [2.649, 2.664, 2.679]}, "saddle": {"mean_distance_from_N_to_its_2_nearest_La_Å": [2.176, 2.183, 2.191]}, "barrier_eV": [1.434, 1.208, 0.993]}, "biaxial_strain_on_(0 0 1)": {"strain_%": [-2.0, -1.0, 0.0, 1.0, 2.0], "stress_GPa": [-5.02, -2.41, 0.0, 2.2, 4.2], "volume_change_per_unit_strain": 0.73, "lowest_form": {"mean_distance_from_N_to_its_6_nearest_La_Å": [2.658, 2.661, 2.664, 2.667, 2.669]}, "saddle": {"mean_distance_from_N_to_its_2_nearest_La_Å": [2.199, 2.19, 2.183, 2.178, 2.174]}, "barrier_eV": [1.016, 1.117, 1.208, 1.288, 1.355]}, "uniaxial_stress_along_[1 0 0]_unless_another_is_named": {"strain_%": [-1.0, 0.0, 1.0], "stress_GPa": [-0.89, 0.0, 0.87], "volume_change_per_unit_strain": 0.14, "lowest_form": {"mean_distance_from_N_to_its_6_nearest_La_Å": [2.664, 2.664, 2.665]}, "saddle": {"direction": ["[0 1 0]", null, "[1 1 0]"], "mean_distance_from_N_to_its_2_nearest_La_Å": [2.182, 2.183, 2.186]}, "barrier_eV": [1.135, 1.208, 1.152]}}, "run_times": ["r²SCAN relaxation and search for lower states of the perfect supercell, in the DFT code (120 atoms): 177 s on 8 vCPUs (AMD EPYC).", "r²SCAN relaxation and search for lower states, in the DFT code (121 atoms): 273 s on 8 vCPUs (AMD EPYC).", "r²SCAN relaxations and searches for lower states under strain of the perfect supercell, in the DFT code, 5 runs (120 atoms): 315 to 698 s each on 8 vCPUs (AMD EPYC).", "r²SCAN relaxations and searches for lower states under strain, in the DFT code (121 atoms): 1,634 s on 8 vCPUs (AMD EPYC).", "r²SCAN saddle search and search for lower states, in the DFT code (121 atoms): 1,193 s on 8 vCPUs (Intel Xeon).", "r²SCAN saddle searches and searches for lower states under strain, in the DFT code (121 atoms): 1,625 s on 8 vCPUs (AMD EPYC).", "HSE06 relaxation and search for lower states of the perfect supercell, in the DFT code (120 atoms): 48 s on one H200.", "HSE06 relaxation and search for lower states, in the DFT code (121 atoms): 31 s on one H200.", "HSE06 saddle search and search for lower states, in the DFT code (121 atoms): 39 s on one H200.", "PBEsol relaxation and search for lower states of the perfect supercell, in the DFT code (120 atoms): 154 s on 8 vCPUs (AMD EPYC).", "PBEsol relaxation and search for lower states, in the DFT code (121 atoms): 209 s on 8 vCPUs (AMD EPYC).", "PBEsol saddle search and search for lower states, in the DFT code (121 atoms): 183 s on 8 vCPUs (AMD EPYC)."]}